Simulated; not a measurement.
{"formula": "Li4GeS4", "space_group": "Pnma", "property": "relaxed structure and ground state", "method": {"name": "LDA", "program": "dft", "in_general": "The crystal is relaxed with density functional theory in a plane-wave PAW code, using LDA, the local density approximation, with spin. DFT starts from a learned potential's guess (PET-MAD or PET-OMat) where that lies near the starting structure, and from the starting structure too where the guess goes far. A few collinear magnetic orders are tried wherever a moment survives, and the relaxation keeps the starting symmetry unless such an order lowers it. All this is at 0 K, for perfectly ordered crystals, without zero-point energy, spin–orbit coupling, a Hubbard U or long-range dispersion forces.", "caveats": ["Its PAW files were made for PBE, and in tests two programs' LDA formation energies typically differed by 0.01 eV per atom, and by 0.02 in oxides."]}, "structure": {"cell": {"a": 13.8, "b": 7.589, "c": 5.993}, "sites": [["Li", "4a", 0, 0, 0], ["Li", "4c", 0.0876, 0.25, 0.3728], ["Li", "8d", 0.177, 0.4998, 0.8129], ["Ge", "4c", 0.4111, 0.25, 0.8549], ["S", "4c", 0.0636, 0.25, 0.7716], ["S", "4c", 0.4161, 0.25, 0.2223], ["S", "8d", 0.1573, 0.5106, 0.2196]], "relaxed_in": "LDA", "starting_structure": "a measured one from the Crystallography Open Database", "before_relaxation": {"space_group": "Pnma", "cell": {"a": 14.034, "b": 7.755, "c": 6.15}, "sites": [["Li", "4a", 0, 0, 0], ["Li", "4c", 0.0873, 0.25, 0.3685], ["Li", "8d", 0.1768, 0.5027, 0.8003], ["Ge", "4c", 0.4108, 0.25, 0.8506], ["S", "4c", 0.061, 0.25, 0.7685], ["S", "4c", 0.4129, 0.25, 0.2034], ["S", "8d", 0.1572, 0.5149, 0.2242]]}}, "values": {"volume_Å3_per_atom": 17.43, "density_g_per_cm3": 2.42, "formation_energy_eV_per_atom": -1.12, "band_gap_eV": 2.26, "least_direct_gap_eV": 2.32, "magnetic_order": "none"}, "measured": ["Measured at an unlisted temperature: a = 14.034 Å, b = 7.755 Å and c = 6.150 Å (Solid State Ionics 154, 789, 2002; COD 1531922). The relaxed volume is 6.2% smaller. In the measured cell, the relaxed fractional coordinates put every atom within 0.13 Å of its measured place."], "notes_on_the_results": {"notes": ["Relaxed Li₄GeS₄: space group Pnma, 36 atoms in the primitive cell, 17.43 Å³ per atom, 2.42 g/cm³", "Neighbours: Li1 has 6 S (2 at 2.50, 2 at 2.54 and 2 at 2.78 Å) and 2 Li at 2.69 Å [LiS₆ octahedron, uneven bonds, angles 86 to 94°]. Li2 and Li3 have 4 S at 2.36 to 2.47 Å [LiS₄, with angles of 93 to 124°]. Ge has 4 S (3 at 2.20 and 1 at 2.24 Å) [GeS₄ tetrahedron, angles 106 to 112°]. S1 has 1 Ge at 2.24 Å and 5 Li (1 at 2.41, 2 at 2.47 and 2 at 2.50 Å). S2 has 1 Ge at 2.20 Å and 5 Li (2 at 2.36, 1 at 2.44 and 2 at 2.78 Å). S3 has 1 Ge at 2.20 Å and 4 Li at 2.36 to 2.54 Å. The shortest Li–Ge distance is 2.93 Å.", "Formation energy: −1.120 eV per atom, from bcc Li (space group Im-3m), Ge (space group Fd-3m) and orthorhombic S₈ (space group Fddd).", "Magnetism: no moments survive from a start with parallel spins.", "Band gap (LDA): 2.26 eV, indirect, from Γ to a point near k = (0, 0, 0.33). The least direct gap is 2.32 eV, at Γ. Here k is in the reciprocal axes of the conventional cell."]}, "run_times": {"this_calculation": ["The learned potential PET-MAD, first guess at the structure, which DFT may not use (36 atoms): 14 s on 4 vCPUs (Intel Xeon).", "LDA single point, 2 runs (36 atoms): 21 s (64 k-points) and 25 s (18 k-points, spin-polarised) on 4 vCPUs (AMD EPYC).", "LDA relaxation (36 atoms, 18 k-points, 6 steps): 7 s on 16 vCPUs (AMD EPYC).", "LDA single point with band energies, 2 runs (36 atoms, 18 k-points): 6 s (bands at 17 k-points) and 8 s (bands at 37 k-points) on 16 vCPUs (AMD EPYC).", "LDA single point with band energies (36 atoms, 18 k-points, bands at 7 k-points): 16 s on 4 vCPUs (AMD EPYC).", "Together these used 11 vCPU-minutes."]}}